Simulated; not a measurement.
{"formula": "SbAsS3", "space_group": "Pnma", "property": "Seebeck coefficient against doping and temperature", "of": {"carriers": "electrons"}, "method": {"name": "Boltzmann equation at a constant relaxation time, on HSE06's bands with spin–orbit coupling, as our own script fitted them to its levels and r²SCAN's", "program": "The DFT code and BoltzTraP2 26.3.1", "known_error": "In our only tests with gaps over 1 eV in r²SCAN, on three oxides and TiCoSb, whose gaps reach 2.2 eV, it fell short of all 14 measured coefficients, typically by a third. Our checks add no k-points between the lines that a note describes, so a value can occasionally be off by several times what they show, above all where many bands cross near an edge, as in a supercell."}, "notes": ["Each mass is that of one parabolic band with as many electrons and the same conductivity or Seebeck coefficient.", "The values without an axis are for grains of all orientations side by side.", "While one sign of carrier conducts, the coefficient depends on how the relaxation time changes with energy, and not on its length. The second set of values has scattering in proportion to the density of states, which in doped crystals missed measurements by more, nearly always falling short, and sometimes had the wrong sign.", "Doping only moves the Fermi level in the static crystal's bands, which is crude at 10²¹ per cm³. Phonon drag and polarons are left out, and whether the crystal can be so doped or so heated isn't calculated.", "The remaining notes are on the crystal's structure and ground state.", "The gap in r²SCAN+rVV10 is typically 20 to 30% too narrow, by our tests."], "values": {"net_doping_per_cm3": [1e+18, 1e+19, 1e+20, 1e+21], "seebeck_coefficient_microvolt_per_K": {"300 K": [-458, -276, -144, -54], "600 K": [-612, -416, -236, -96], "900 K": [-684, -486, -294, -126]}, "seebeck_coefficient_with_scattering_by_density_of_states_microvolt_per_K": {"300 K": [-343, -156, -55, -10], "600 K": [-478, -284, -124, -29], "900 K": [-564, -367, -185, -53]}, "seebeck_coefficient_by_axis_microvolt_per_K": {"a": {"300 K": [-428, -250, -130, -85], "600 K": [-611, -417, -247, -133], "900 K": [-709, -512, -324, -161]}, "b": {"300 K": [-485, -302, -158, -46], "600 K": [-625, -428, -241, -86], "900 K": [-684, -486, -292, -116]}, "c": {"300 K": [-406, -218, -82, -80], "600 K": [-547, -352, -187, -122], "900 K": [-654, -458, -277, -150]}}, "conductivity_over_relaxation_time_1e18_per_ohm_m_s": {"300 K": [0.061, 0.6, 5.5, 44], "600 K": [0.053, 0.52, 5.0, 41], "900 K": [0.045, 0.45, 4.4, 37]}, "conductivity_over_relaxation_time_by_axis_1e18_per_ohm_m_s": {"a": {"300 K": [0.027, 0.25, 2.0, 18], "600 K": [0.02, 0.2, 1.8, 18], "900 K": [0.018, 0.18, 1.8, 18]}, "b": {"300 K": [0.11, 1.1, 12, 110], "600 K": [0.12, 1.2, 12, 94], "900 K": [0.1, 1.0, 10, 81]}, "c": {"300 K": [0.044, 0.41, 2.3, 10], "600 K": [0.023, 0.22, 1.7, 11], "900 K": [0.016, 0.15, 1.4, 11]}}, "undoped_seebeck_coefficient_microvolt_per_K": {"900 K": -529}, "undoped_seebeck_coefficient_with_scattering_by_density_of_states_microvolt_per_K": {"900 K": -893}, "undoped_seebeck_coefficient_by_axis_microvolt_per_K": {"a": {"900 K": -115}, "b": {"900 K": -754}, "c": {"900 K": null}}, "undoped_conductivity_over_relaxation_time_1e18_per_ohm_m_s": {"900 K": 0.00012}, "undoped_conductivity_over_relaxation_time_by_axis_1e18_per_ohm_m_s": {"a": {"900 K": 6.2e-05}, "b": {"900 K": 0.00023}, "c": {"900 K": 5.4e-05}}, "undoped_carriers_of_each_sign_per_cm3": {"900 K": 1900000000000000.0}, "fermi_level_above_the_conduction_band_bottom_eV": {"300 K": [-0.06, 0.01, 0.09, 0.27], "600 K": [-0.2, -0.08, 0.05, 0.25], "900 K": [-0.38, -0.2, -0.02, 0.22]}, "conductivity_mass_in_electron_masses": {"300 K": [0.46, 0.47, 0.51, 0.63], "600 K": [0.53, 0.54, 0.56, 0.69], "900 K": [0.62, 0.62, 0.64, 0.77]}, "seebeck_mass_in_electron_masses": {"300 K": [0.76, 0.84, 1.2, 1.8], "600 K": [1.3, 1.3, 1.4, 1.7], "900 K": [1.5, 1.5, 1.5, 1.6]}, "highest_power_factor_over_relaxation_time_1e10_W_per_m_K2_s": {"300 K": 13, "600 K": 40, "900 K": 61}, "doping_at_that_power_factor_per_cm3": {"300 K": 9e+20, "600 K": 6e+20, "900 K": 6e+20}, "seebeck_coefficient_at_that_power_factor_microvolt_per_K": {"300 K": -58, "600 K": -124, "900 K": -157}, "with_a_coefficient_of_at_least_100_microvolt_per_K": {"highest_power_factor_over_relaxation_time_1e10_W_per_m_K2_s": {"300 K": 13}, "doping_at_that_power_factor_per_cm3": {"300 K": 2e+20}, "seebeck_coefficient_at_that_power_factor_microvolt_per_K": {"300 K": -102}}, "gap_of_these_bands_eV": 1.86}, "structure": {"cell": {"a": 11.289, "b": 3.71, "c": 11.301}, "sites": [["Sb", "4c", 0.175, 0.25, 0.025], ["As", "4c", 0.0451, 0.25, 0.6256], ["S", "4c", 0.1185, 0.25, 0.4399], ["S", "4c", 0.3207, 0.25, 0.196], ["S", "4c", 0.4353, 0.25, 0.6268]], "relaxed_in": "r²SCAN+rVV10", "starting_structure": "a calculated one from the Alexandria database"}, "ground_state": {"method": "r²SCAN+rVV10", "program": "dft", "energy_above_hull_meV_per_atom": 36, "magnetic_order": "none"}, "notes_on_the_results": {"notes": ["The bands are r²SCAN's, corrected by a fit to HSE06's own levels at 38 k-points. Near the edges the fit misses a point that is left out of it by about 5 meV, on average.", "The bands have a gap of 1.86 eV, against a gap of 1.49 eV in r²SCAN with spin–orbit coupling.", "Within 0.3 eV of their bottom, the conduction bands have minima at Γ (one valley), at a point near k = (0, 0.29, 0.5) (2 valleys, 0.18 eV higher) and at the zone-boundary point k = (0, 0, 0.5) (one valley, 0.30 eV higher). Here k is in the reciprocal axes of the conventional cell. Valleys with a barrier of under 15 meV between them count as one. Where two bands cross, the interpolation can make the crossing look like a valley.", "The sums count the calculated bands' states within 1.2 eV of the band edges, with BoltzTraP2's limit on the Fermi function's argument (fd._FD_XMAX) set to 60. For the second set, our script finds the mean squared velocity at each energy in bins of 0.005 meV, on up to eight randomly shifted k-meshes.", "BoltzTraP2 interpolated the bands from 378 k-points that symmetry leaves distinct, and misses further points near the edges by about 2 meV. The crystal's lattice planes lie up to 11.3 Å apart, so each k-point near a band edge was put on a line of 12 across the zone, at right angles to those planes. As a check, the sums were repeated with lines of half as many, and with a Fourier series that is smoother from one line to the next, each time with other random shifts. That changes the given tables of Seebeck coefficients and conductivities by 3% or less, with a coefficient's size taken as at least 86 μV/K and at most 500. Any that it changes by over 5%, or doesn't give, is null, as is an axis's coefficient wherever its conductivity is. So is any mass or power factor that rests on one, or itself changes by over 10%, or whose best doping isn't settled.", "The undoped values hang on the gap, and the coefficient above all on the assumption that electrons and holes have the same relaxation time. At 900 K they hold only for a perfect crystal, since a real one's defects can outnumber so few carriers. At 300 and 600 K so few carriers cross the gap that they aren't given.", "The highest power factor is sought among the dopings of 10¹⁷ to 10²¹ per cm³ that give the coefficient the carriers' own sign, and leave the Fermi level within 0.5 eV of the gap. At 300 K its coefficient is under 100 μV/K in size, so the carriers' own conduction of heat would leave a poor thermoelectric."]}, "run_times": {"this_property": ["r²SCAN single point, 2 runs (20 atoms): 13 s (24 k-points) and 22 s (90 k-points) on 4 vCPUs (AMD EPYC).", "r²SCAN single point with band energies, 2 runs (20 atoms, 24 k-points): 7 s (bands at 20 k-points) and 13 s (bands at 59 k-points) on 16 vCPUs (AMD EPYC).", "r²SCAN single point with band energies (20 atoms, 24 k-points, bands at 10 k-points): 14 s on 4 vCPUs (AMD EPYC).", "r²SCAN+SOC single point with band energies, 7 runs (20 atoms, 24 k-points): from 13 s (bands at 8 k-points) to 52 s (bands at 54 k-points) on 16 vCPUs (AMD EPYC), summing to 4.3 min.", "Gaussian-process model of a hybrid's correction to the bands, 3 runs: 1 to 2 s each on 4 vCPUs (AMD EPYC), summing to 5 s.", "HSE06+SOC single point with band energies, 4 runs (20 atoms, 12 k-points, light settings): from 88 s (bands at 6 k-points) to 1.8 min (bands at 9 k-points) on 32 vCPUs (AMD EPYC), summing to 6.4 min.", "r²SCAN+SOC single point with band energies, 3 runs (20 atoms, 24 k-points, bands at 53 k-points): 99 s to 7.0 min each on 16 vCPUs (Intel Xeon), summing to 12 min.", "BoltzTraP2, band interpolation and Boltzmann transport, 3 runs (20 atoms, 19 bands): from 9 s (293 irreducible k-points) to 16 s (378 irreducible k-points) on 4 vCPUs (Intel Xeon), summing to 38 s.", "BoltzTraP2, band interpolation and search for valleys (20 atoms, 19 bands, 225 irreducible k-points): 2 s on 4 vCPUs (Intel Xeon).", "Together these used 7.9 vCPU-hours."]}}